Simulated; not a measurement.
{"material": "Fm-3m Co₂MnSn(110) on P4/mmm TiAl(110)", "family": "joints between two conductors", "design": {"substrate": "TiAl", "film": "Co2MnSn", "fit": 1}, "method": "One abrupt interface between two stoichiometric slabs in vacuum, at 0 K, with the film strained to the substrate. Indices are on the axes of each space group's standard setting. Each crystal was relaxed beforehand in r²SCAN+rVV10 in VASP. The learned potential PET-MAD ranked its faces and endings, and with D3 chose the arrangement, and but for magnetic metals and some other magnets set the film's thinning and inner displacements and each slab's far face, which DFT holds as they are. r²SCAN+rVV10 in our DFT code (PAW, 480 eV, dipole correction) relaxed up to 6 Å on each side of the interface, and the same atoms of each slab alone, for up to three pairs of endings. The values are those of the pair with the highest work of separation less the cost of its two cuts, which is the potential's less what the bare slabs gain in DFT.", "check_against_measurements": {"summary": "The works were compared with published values for 30 pairs. The 6 pairs of solid elements, whose values rest on estimated surface energies, were 0.27 J/m² off (root mean square), but the 24 of a metal on a carbide, nitride or boride, mostly measured as liquid drops and then raised by 28% (the median by which the solid metals' calculated surface energies exceed their liquids' measured surface tensions), were 1.3 J/m² too high on average, and their differences hardly beat predicting none (1.15 against 1.26 J/m²). The work functions of 41 faces, nearly all of elements, were 0.31 eV off, and 0.11 eV too low on average. Works between other compounds, and the distance, are unchecked. About a fifth of the library was added after this comparison: most of its magnets, ordered alloys and semimetals, every crystal of over 24 atoms, and those with Pr, Nd or a noble gas.", "properties": {"work of separation": {"bar": "missed, with an error in a change of 1.18 J/m², against a bar of 0.45 and 1.44 for predicting no change", "least_change_taken_as_resolved": "1.45 J/m²"}, "contact potential": {"bar": "missed, with an error in a change of 0.41 eV, against a bar of 0.30 and 0.82 for predicting no change", "least_change_taken_as_resolved": "0.45 eV"}}}, "warnings": ["r²SCAN often makes a magnetic metal's moments too large, as it may Co₂MnSn's.", "Nothing tests how far the two crystals would react in time, or whether this interface could be grown. Other faces, endings or oxygen contents can give very different values."], "substrate": {"formula": "TiAl", "space_group": "P4/mmm", "lattice_lengths_A": [2.806, 2.806, 4.061], "face": "(110)", "cells_in_the_ending": 1, "outer_planes_before_relaxing": "TiAl, TiAl at 2.0 Å", "on_the_relaxed_bare_face": "each element's outermost atom lies at a depth of 0.0 Å for Al and 0.0 Å for Ti", "bare_work_function_eV": 4.19}, "film": {"formula": "Co2MnSn", "space_group": "Fm-3m", "lattice_lengths_A": [5.935, 5.935, 5.935], "face": "(110)", "cells_in_the_ending": 1, "outer_planes_before_relaxing": "Co₂MnSn, Co₂MnSn at 2.1 Å", "on_the_relaxed_bare_face": "each element's outermost atom lies at a depth of 0.0 Å for Sn, 0.1 Å for Co and 0.3 Å for Mn", "note": "The lattice lengths are the unstrained crystal's, and the bare levels the strained film's.", "bare_work_function_eV": 4.6}, "fit": "2 cells of Co₂MnSn(110) on 3 of TiAl(110), with [1-10] along [001], in 48.4 Å² and 84 atoms; the film is strained by +0.3% and −3.2% in the plane and +1.6% along its normal", "values": {"work_of_separation_J_per_m2": 3.31, "shortest_distance_across_A": 2.37, "contact_potential_eV": 0.41}, "standard_errors": {}, "definitions": {"work_of_separation_J_per_m2": "The energy to part the interface into two relaxed slabs, with the film still strained.", "shortest_distance_across_A": "The shortest distance between an atom of the substrate and one of the film.", "contact_potential_eV": "The film's work function less the substrate's, on the bare faces that join."}, "search": ["the learned potential PET-MAD, with D3's dispersion, relaxed 32 placings, and has a work of separation of 3.61 J/m² for this one", "TiAl ends, before relaxing and in one cell of its face, in TiAl, TiAl at 2.0 Å", "Co₂MnSn ends, before relaxing and in one cell of its face, in Co₂MnSn, Co₂MnSn at 2.1 Å", "TiAl's (110) is (100) on the fcc-like axes that are often used for it", "the potential has no spin, and was given Ni in place of Co and Cr in place of Mn", "in the search, magnetic Co₂MnSn kept its bulk's structure throughout"], "other_endings": [], "bonding": "shortest distance across 2.37 Å (Co–Ti, the film's atom first); contacts within 1.17 times their covalent radii and 0.7 Å of both atoms' shortest: Co–Ti 10.3 per nm² at 2.37–3.02 Å, Co–Al 8.3 per nm² at 2.46–2.85 Å, Mn–Ti 4.1 per nm² at 2.63–2.83 Å, Mn–Al 4.1 per nm² at 2.65–2.90 Å, Sn–Ti 4.1 per nm² at 2.73–2.90 Å, Sn–Al 2.1 per nm² at 2.78 Å", "magnetism": ["bulk Co₂MnSn is ferromagnetic, with 1.0 µB on Co and 3.4 µB on Mn and 5.2 µB for each formula unit, which came lowest from 10 collinear starts in VASP's r²SCAN before it was relaxed, by 96 meV for each magnetic atom; longer and non-collinear orders weren't tried, and the real crystal's may differ", "in our DFT code's spheres, which differ from VASP's, its magnetic atoms nearest the interface have 1.2 to 1.4 µB on Co and 3.3 to 3.4 µB on Mn, against 1.5 µB on Co and 3.6 µB on Mn at the bare face; inside the slab they have 1.0 to 1.1 µB on Co and 3.3 to 3.4 µB on Mn", "with spins started as in the bulk, the joined cell has 67.8 µB, and its parts 68.3"], "moments_of_the_structures_atoms_bohr_magnetons": [0.77, -0.05, 0.32, -0.01, -0.41, -0.0, 0.28, 0.02, -0.49, -0.01, -0.14, -0.01, 0.78, -0.05, 0.19, -0.01, -0.46, 0.01, -0.64, 0.02, -0.44, 0.02, -0.36, 0.01, 0.75, -0.05, 0.23, -0.01, -0.16, -0.0, 0.23, -0.01, 0.59, -0.0, -0.34, -0.02, 1.5, 1.49, 3.68, -0.06, 1.12, 1.12, 3.36, -0.05, 1.07, 1.07, 3.34, -0.05, 1.11, 1.11, 3.3, -0.05, 1.19, 1.14, 3.45, -0.05, 1.17, 1.23, 3.36, -0.03, 1.5, 1.5, 3.68, -0.06, 1.13, 1.12, 3.35, -0.05, 1.05, 1.06, 3.35, -0.05, 1.1, 1.1, 3.31, -0.05, 1.19, 1.22, 3.41, -0.04, 1.4, 1.25, 3.32, -0.03], "structure": {"cell_A": [[0.0, 4.061, 0.0], [-11.906, 0.0, 0.0], [0.0, 0.0, 35.84]], "symbols": "Ti Al Ti Al Ti Al Ti Al Ti Al Ti Al Ti Al Ti Al Ti Al Ti Al Ti Al Ti Al Ti Al Ti Al Ti Al Ti Al Ti Al Ti Al Co Co Mn Sn Co Co Mn Sn Co Co Mn Sn Co Co Mn Sn Co Co Mn Sn Co Co Mn Sn Co Co Mn Sn Co Co Mn Sn Co Co Mn Sn Co Co Mn Sn Co Co Mn Sn Co Co Mn Sn", "substrate_atoms": 36, "positions_from_the_learned_potential_A": [[-5.96, 4.06, 6.53], [-3.97, 2.03, 6.53], [-7.94, 4.06, 8.5], [-5.95, 2.03, 8.46], [-5.95, 4.06, 10.47], [-7.94, 2.03, 10.47], [-7.94, 0.01, 12.42], [-5.95, 2.03, 12.43], [-5.94, 0.0, 14.37], [-7.94, 2.08, 14.4], [-7.95, 0.15, 16.3], [-5.96, 1.98, 16.41], [-1.99, 4.06, 6.53], [-0.0, 2.03, 6.53], [-3.97, 4.06, 8.5], [-1.98, 2.03, 8.46], [-1.98, 4.06, 10.47], [-3.97, 2.03, 10.47], [-3.96, 4.05, 12.42], [-1.98, 2.02, 12.45], [-1.97, 4.01, 14.41], [-3.97, 1.98, 14.43], [-4.05, 3.89, 16.48], [-1.93, 1.9, 16.28], [-9.93, 4.06, 6.53], [-7.94, 2.03, 6.53], [-11.9, 4.06, 8.5], [-9.92, 2.03, 8.46], [-9.92, 4.06, 10.47], [-0.0, 2.03, 10.47], [-0.01, 0.0, 12.41], [-9.93, 2.04, 12.42], [-9.94, 0.04, 14.36], [-11.89, 2.03, 14.41], [-11.82, 0.02, 16.55], [-9.96, 2.11, 16.38], [-0.91, 3.07, 29.31], [-3.88, 3.07, 29.31], [-2.39, 1.04, 29.31], [-5.37, 1.04, 29.31], [-3.88, 1.04, 27.18], [-0.91, 1.04, 27.18], [-5.37, 3.07, 27.18], [-2.39, 3.07, 27.18], [-0.91, 3.07, 25.04], [-3.88, 3.07, 25.04], [-2.39, 1.04, 25.04], [-5.37, 1.04, 25.04], [-3.88, 1.04, 22.91], [-0.91, 1.04, 22.91], [-5.37, 3.07, 22.91], [-2.39, 3.07, 22.91], [-0.91, 3.07, 20.78], [-3.88, 3.07, 20.78], [-2.39, 1.04, 20.78], [-5.37, 1.04, 20.78], [-3.88, 1.04, 18.65], [-0.91, 1.04, 18.65], [-5.37, 3.07, 18.65], [-2.39, 3.07, 18.65], [-6.86, 3.07, 29.31], [-9.84, 3.07, 29.31], [-8.35, 1.04, 29.31], [-11.32, 1.04, 29.31], [-9.84, 1.04, 27.18], [-6.86, 1.04, 27.18], [-11.32, 3.07, 27.18], [-8.35, 3.07, 27.18], [-6.86, 3.07, 25.04], [-9.84, 3.07, 25.04], [-8.35, 1.04, 25.04], [-11.32, 1.04, 25.04], [-9.84, 1.04, 22.91], [-6.86, 1.04, 22.91], [-11.32, 3.07, 22.91], [-8.35, 3.07, 22.91], [-6.86, 3.07, 20.78], [-9.84, 3.07, 20.78], [-8.35, 1.04, 20.78], [-11.32, 1.04, 20.78], [-9.84, 1.04, 18.65], [-6.86, 1.04, 18.65], [-11.32, 3.07, 18.65], [-8.35, 3.07, 18.65]], "relaxed_positions_A": [[-5.96, 4.06, 6.53], [-3.97, 2.03, 6.53], [-7.94, 4.06, 8.5], [-5.95, 2.03, 8.46], [-5.95, 4.06, 10.47], [-7.94, 2.03, 10.47], [-7.94, 0.01, 12.45], [-5.97, 2.02, 12.46], [-5.95, -0.01, 14.42], [-7.94, 2.06, 14.49], [-7.91, 0.13, 16.46], [-5.89, 1.95, 16.47], [-1.99, 4.06, 6.53], [-0.0, 2.03, 6.53], [-3.97, 4.06, 8.5], [-1.98, 2.03, 8.46], [-1.98, 4.06, 10.47], [-3.97, 2.03, 10.47], [-3.98, 4.05, 12.42], [-1.98, 2.02, 12.46], [-2.0, 4.03, 14.4], [-3.98, 1.99, 14.43], [-3.98, 3.96, 16.47], [-2.02, 1.92, 16.37], [-9.93, 4.06, 6.53], [-7.94, 2.03, 6.53], [-11.9, 4.06, 8.5], [-9.92, 2.03, 8.46], [-9.92, 4.06, 10.47], [-0.0, 2.03, 10.47], [0.0, -0.0, 12.42], [-9.92, 2.04, 12.47], [-9.94, 0.04, 14.43], [-11.92, 2.04, 14.46], [-11.95, 0.07, 16.53], [-9.98, 2.12, 16.42], [-0.93, 3.1, 29.35], [-3.91, 3.1, 29.35], [-2.42, 1.06, 29.35], [-5.4, 1.06, 29.35], [-3.91, 1.06, 27.22], [-0.93, 1.06, 27.22], [-5.4, 3.1, 27.22], [-2.42, 3.1, 27.22], [-0.93, 3.1, 25.08], [-3.91, 3.1, 25.08], [-2.42, 1.06, 25.08], [-5.4, 1.06, 25.08], [-3.93, 1.07, 22.95], [-0.92, 1.07, 22.96], [-5.4, 3.1, 22.98], [-2.43, 3.1, 22.98], [-0.95, 3.11, 20.86], [-3.91, 3.13, 20.86], [-2.43, 1.11, 20.86], [-5.39, 1.09, 20.82], [-3.99, 1.2, 18.46], [-0.87, 1.1, 18.57], [-5.43, 3.17, 18.77], [-2.42, 3.2, 18.8], [-6.89, 3.1, 29.35], [-9.86, 3.1, 29.35], [-8.38, 1.06, 29.35], [-11.35, 1.06, 29.35], [-9.86, 1.06, 27.22], [-6.89, 1.06, 27.22], [-11.35, 3.1, 27.22], [-8.38, 3.1, 27.22], [-6.89, 3.1, 25.08], [-9.86, 3.1, 25.08], [-8.38, 1.06, 25.08], [-11.35, 1.06, 25.08], [-9.88, 1.06, 22.96], [-6.86, 1.06, 22.96], [-11.36, 3.09, 22.98], [-8.37, 3.09, 23.0], [-6.88, 3.11, 20.89], [-9.87, 3.08, 20.9], [-8.37, 1.05, 20.88], [-11.36, 1.05, 20.84], [-9.92, 0.93, 18.57], [-6.87, 1.05, 18.62], [-11.33, 3.0, 18.82], [-8.39, 3.0, 18.87]], "largest_force_eV_per_A": 0.074}, "run_times": ["structure search with the learned potential PET-MAD and D3 (84 atoms): 74 s on 16 vCPUs (Intel Xeon).", "r²SCAN+rVV10 relaxation of a slab in our DFT code, 3 runs (36 to 84 atoms): 53 to 2,802 s each on 16 vCPUs (Intel Xeon).", "r²SCAN+rVV10 single point of a slab in our DFT code (84 atoms): 1,165 s on 60 vCPUs (Intel Xeon).", "r²SCAN+rVV10 single point of a slab in our DFT code, 2 runs (36 to 48 atoms): 57 to 269 s each on 16 vCPUs (Intel Xeon)."]}